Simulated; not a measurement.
{"formula": "Cd2PtBr8", "space_group": "C2/m", "property": "orbital make-up of the electronic states", "method": {"name": "r²SCAN+rVV10, with Löwdin's projections of the states", "program": "our DFT code", "known_error": "In our tests on 61 crystals, our DFT code and VASP agreed within 0.05 eV on a centre and 1 point on a share nine times in ten, but another choice of orbitals often changes a share by 10 to 60% of itself, and typically moves a centre by 0.1 eV, or by 0.3 for an early metal's d and 0.7 for a metal's p."}, "notes": ["Our DFT code projects the states on free atoms' orbitals, made orthogonal by Löwdin's method, and our own script averages over energy, so counts and shares are approximate.", "A shell's centre is the mean energy of the middle 80% of its filled states, over all its element's atoms, and its marks are the means around their 10% and 90% points. Its count includes its share of the bonds, so a formally empty shell has one too.", "In our tests against measurement (in arXiv:1505.05245 and arXiv:2007.11150), r²SCAN put the d states of Zn and Cd 1.6 to 3.2 eV too high.", "Energies are from the valence-band top, and states are counted down to −12 eV, or −17 for Cd 4d and Br 4p. A shell may have gaps between its marks, so its centre is a mean and needn't be a level. Weight in a distant band can pull a mark far out, and the centre too.", "The shares of the highest filled and the lowest empty state are means over any states that are degenerate with them. Those within 0.3 eV can differ, since a flatter band nearby can outweigh that state.", "The rest of the states lies in shells that aren't named, such as most elements' outer s, or in no orbital, as between the atoms. Most metals' empty p shells aren't projected on, so their neighbours' counts and shares take in part of that weight.", "These states are calculated without spin–orbit coupling, which would split Br 4p and Pt 5d.", "The remaining notes are on the crystal's structure and ground state.", "In our tests on compounds of Rh, Ir, Pd, Pt or Au with oxygen or a halogen, the gap in r²SCAN+rVV10 was typically 30 to 50% narrower than HSE06's, which may itself be too wide.", "With spin–orbit coupling a gap in r²SCAN+rVV10 is usually too narrow, so it needn't be nearer the real one than the gap without."], "structure": {"cell": {"a": 13.954, "b": 7.064, "c": 6.764, "beta": 93.12}, "sites": [["Cd", "4i", 0.1537, 0, 0.4866], ["Pt", "2a", 0, 0, 0], ["Br", "4i", 0.1646, 0, 0.8762], ["Br", "4i", 0.3272, 0, 0.3889], ["Br", "8j", 0.054, 0.2454, 0.2449]], "relaxed_in": "r²SCAN+rVV10", "starting_structure": "a calculated one from the Alexandria database"}, "values": {"filled_shells": {"Cd 4d": {"electrons_per_atom": 10.0, "centre_eV": -7.35, "lower_mark_eV": -7.5, "upper_mark_eV": -7.1}, "Pt 5d": {"electrons_per_atom": 8.3, "centre_eV": -3.5, "lower_mark_eV": -4.9, "upper_mark_eV": -0.8}, "Br 4p": {"electrons_per_atom": 5.4, "centre_eV": -1.72, "lower_mark_eV": -4.4, "upper_mark_eV": -0.3}}, "shares_within_0.3_eV_of_the_valence_band_top_percent": {"Br 4p": 94, "Pt 5d": 4, "Cd 4d": 1, "the rest": 1}, "shares_within_0.3_eV_of_the_conduction_band_bottom_percent": {"Br 4p": 61, "Pt 5d": 34, "the rest": 4}, "shares_of_the_highest_filled_state_percent": {"Br 4p": 98, "Cd 4d": 1, "the rest": 1}, "shares_of_the_lowest_empty_state_percent": {"Br 4p": 61, "Pt 5d": 34, "the rest": 4}}, "ground_state": {"method": "r²SCAN+rVV10", "program": "our DFT code", "energy_above_hull_meV_per_atom": 65, "magnetic_order": "none"}, "run_times": {"this_property": ["Our DFT code, r²SCAN+rVV10 single point with density of states (11 atoms, 4×4×4 k-mesh, 648-point k-mesh for the density of states): 42 s on 16 vCPUs (Intel Xeon)."]}}